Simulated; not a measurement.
{"material": "amorphous Si₅₅B₃₈K₇ oxide", "family": "silicate glasses and oxynitrides", "design": {"base": "Si", "second": "B", "second_percent": 38, "third": "K", "third_percent": 7, "fourth": null, "fourth_percent": 0, "nitrogen": 0}, "nominal_atomic_percent": {"B": 14.05, "K": 2.59, "O": 63.03, "Si": 20.33}, "method": "One cell of this glass, which learned potentials quenched from the melt and DFT then relaxed. One cell's values scatter about the glass's. Springs kept the hot anions from pairing. So fast a quench leaves more disorder than a real glass has, and the composition may really crystallise or unmix. VASP then calculated the cells in r²SCAN+rVV10 at one k-point, without spin. A cell counts as relaxed if no force is over 0.15 eV/Å. A learned potential proposes how the ions follow a strain or a field, and directions in which it slides are pinned. That can leave one cell's modulus a fifth too high. The moduli are Voigt's averages, an upper bound. Neighbours are counted within 1.32 times the cation's usual distance to its three nearest anions, and their means are over the cations. The mean bond length averages each kind of bond's median. The formation energy is from the elements' crystals and molecules, whose runs had their own cutoff and k-meshes, with no correction. The electrons' responses are plain r²SCAN's. The spectrum is of independent electrons on a finer mesh, with the empty bands raised by HSE06's shift. Tauc's line is fitted where α is 30,000 to 200,000 per cm, and no gap is given where it ends well below the cells' lowest transitions. The index is at 633 nm, from ε∞ in a finite field, with that spectrum's dispersion.", "check_against_measurements": {"summary": "Against measurements on dense films and bulk glasses of oxides and oxynitrides, this method's mean error, and its root-mean-square error in a change, were: density 1% low and 5% (45 cases); Young's modulus 18% low and 21% (29 cases); index 1% high and 3% (34 cases); dielectric constant κ 3% low and 37% (76 cases); Tauc gap 13% low and 23% (31 cases, and 1 with no value). Over amorphous materials of all sorts, they were 1% high and 2% for 50 bond lengths, and 1% high and 13% for 53 coordination numbers. No formation energy or thermal conductivity was compared.", "properties": {"density": {"bar": "met", "least_change_taken_as_resolved": "12%"}, "Young's modulus": {"bar": "missed, with an error in a change of 21% (23% among films), against a bar of 11% and 64% for predicting no change", "least_change_taken_as_resolved": "26%"}, "refractive index": {"bar": "missed, with an error in a change of 4.1% among films, against a bar of 3.5% and 19% for predicting no change", "least_change_taken_as_resolved": "7%"}, "dielectric constant κ": {"bar": "missed, with an error in a change of 37% (45% among films), against a bar of 15% and 90% for predicting no change", "least_change_taken_as_resolved": "57%"}, "Tauc gap": {"bar": "missed, with an error in a change of 23%, against a bar of 9% and 39% for predicting no change", "least_change_taken_as_resolved": "26%"}, "mean bond length": {"bar": "missed, with an error in a change of 2.7% among films, against a bar of 2% and 22% for predicting no change", "least_change_taken_as_resolved": "4%"}, "mean coordination number": {"bar": "missed, with an error in a change of 13% (15% among films), against a bar of 10% and 69% for predicting no change", "least_change_taken_as_resolved": "17%"}}}, "atoms_in_the_cell": {"B": 13, "K": 3, "O": 61, "Si": 20}, "density_g_per_cm3": 2.229, "youngs_modulus_gpa": 46.524, "mean_coordination": 4.0, "mean_bond_length_angstrom": 1.771, "formation_energy_ev_per_atom": -2.752, "bulk_modulus_gpa": 26.203, "shear_modulus_gpa": 19.319, "failures": [], "structure_from_the_learned_potential": {"cubic_cell_side_angstrom": 11.005, "positions_angstrom": {"B": [[10.428, 2.082, 9.714], [4.514, 8.514, 6.299], [8.281, 4.687, 3.99], [5.27, 8.568, 3.956], [3.057, 3.519, 3.221], [7.067, 6.817, 3.854], [8.304, 10.26, 10.61], [10.546, 6.306, 8.839], [9.393, 4.233, 0.983], [1.8, 5.472, 2.176], [9.394, 7.212, 4.192], [6.517, 0.978, 0.307], [9.824, 10.535, 6.264]], "K": [[10.082, 2.679, 6.427], [5.93, 4.699, 0.924], [1.486, 8.819, 4.225]], "O": [[7.926, 10.703, 3.434], [5.892, 7.438, 3.489], [1.082, 5.922, 3.259], [8.368, 4.056, 7.664], [10.388, 7.497, 5.161], [9.578, 10.391, 0.059], [9.954, 1.216, 3.286], [5.458, 9.832, 3.484], [10.062, 6.899, 7.725], [9.898, 3.031, 1.375], [4.84, 0.475, 8.663], [1.496, 5.97, 0.959], [2.027, 4.514, 9.818], [4.036, 9.15, 9.407], [9.331, 2.704, 9.431], [7.956, 6.946, 0.851], [3.77, 2.744, 9.325], [8.377, 4.232, 0.107], [0.486, 1.485, 9.858], [4.356, 9.734, 6.838], [9.323, 9.313, 6.874], [6.006, 5.077, 6.704], [1.084, 9.645, 0.786], [0.119, 3.521, 3.701], [6.001, 2.711, 7.967], [0.868, 8.721, 6.943], [2.308, 10.673, 8.12], [4.841, 7.449, 7.099], [2.527, 10.757, 2.69], [2.342, 3.627, 7.234], [9.925, 5.396, 1.484], [4.332, 8.369, 4.948], [6.976, 9.218, 1.51], [5.823, 1.963, 10.642], [7.809, 9.047, 10.144], [3.451, 5.624, 5.882], [8.348, 3.437, 4.188], [4.069, 5.208, 8.369], [3.58, 2.364, 2.675], [8.82, 0.541, 5.834], [5.632, 7.591, 10.879], [10.869, 0.122, 7.129], [6.2, 0.679, 1.616], [3.62, 8.924, 0.956], [0.265, 9.486, 9.32], [0.76, 6.691, 9.381], [6.919, 4.742, 9.335], [10.308, 7.871, 0.302], [10.35, 10.189, 4.848], [7.49, 0.346, 10.612], [1.132, 1.929, 1.986], [2.827, 4.559, 2.336], [9.742, 7.608, 2.848], [8.039, 7.502, 4.51], [9.521, 5.554, 4.216], [9.862, 5.311, 9.448], [0.821, 4.975, 5.653], [2.8, 3.536, 4.555], [2.999, 0.598, 0.548], [3.201, 6.862, 10.34], [7.218, 5.492, 3.518]], "Si": [[0.813, 10.073, 7.905], [10.355, 8.096, 6.667], [0.081, 5.042, 4.198], [4.616, 5.859, 6.988], [6.656, 10.401, 2.535], [10.721, 2.41, 2.599], [2.565, 10.128, 1.151], [3.028, 3.988, 8.675], [9.509, 6.97, 1.39], [2.349, 4.442, 5.826], [9.207, 0.192, 4.281], [4.128, 8.13, 10.621], [10.812, 9.346, 10.841], [7.079, 8.178, 0.302], [2.588, 1.278, 2.005], [1.829, 6.015, 10.378], [3.858, 10.282, 8.278], [6.765, 4.148, 7.81], [8.586, 4.267, 9.426], [5.167, 1.965, 9.14]]}}, "structure_relaxed_by_dft": {"cubic_cell_side_angstrom": 11.018, "positions_angstrom": {"B": [[10.452, 2.075, 9.74], [4.492, 8.527, 6.307], [8.292, 4.688, 4.0], [5.273, 8.577, 3.964], [3.05, 3.517, 3.232], [7.077, 6.825, 3.86], [8.325, 10.274, 10.633], [10.554, 6.327, 8.855], [9.412, 4.226, 0.973], [1.802, 5.485, 2.184], [9.405, 7.219, 4.2], [6.523, 0.976, 0.302], [9.825, 10.549, 6.263]], "K": [[10.092, 2.683, 6.426], [5.953, 4.715, 0.919], [1.486, 8.837, 4.223]], "O": [[7.944, 10.71, 3.414], [5.903, 7.445, 3.501], [1.081, 5.942, 3.267], [8.381, 4.066, 7.668], [10.406, 7.505, 5.168], [9.595, 10.394, 0.096], [9.962, 1.235, 3.3], [5.464, 9.841, 3.485], [10.069, 6.915, 7.735], [9.942, 3.034, 1.362], [4.836, 0.484, 8.658], [1.502, 5.98, 0.963], [2.024, 4.522, 9.833], [4.038, 9.173, 9.42], [9.389, 2.73, 9.414], [7.967, 6.952, 0.847], [3.775, 2.754, 9.337], [8.389, 4.209, 0.1], [0.469, 1.437, 9.921], [4.304, 9.746, 6.843], [9.326, 9.321, 6.868], [6.017, 5.098, 6.718], [1.111, 9.65, 0.771], [0.125, 3.54, 3.687], [6.01, 2.728, 7.984], [0.862, 8.74, 6.958], [2.291, 10.695, 8.162], [4.824, 7.461, 7.107], [2.549, 10.758, 2.695], [2.339, 3.628, 7.248], [9.932, 5.399, 1.473], [4.329, 8.379, 4.95], [6.97, 9.22, 1.506], [5.832, 1.958, 10.643], [7.834, 9.057, 10.162], [3.457, 5.617, 5.885], [8.353, 3.439, 4.209], [4.066, 5.216, 8.377], [3.586, 2.368, 2.676], [8.819, 0.539, 5.827], [5.644, 7.6, 10.871], [10.87, 0.123, 7.136], [6.196, 0.668, 1.608], [3.645, 8.931, 0.958], [0.235, 9.493, 9.329], [0.762, 6.701, 9.392], [6.938, 4.763, 9.345], [10.334, 7.879, 0.312], [10.362, 10.205, 4.836], [7.512, 0.347, 10.636], [1.141, 1.904, 2.008], [2.821, 4.563, 2.35], [9.743, 7.608, 2.849], [8.049, 7.506, 4.524], [9.535, 5.563, 4.227], [9.857, 5.345, 9.475], [0.821, 4.978, 5.661], [2.786, 3.522, 4.566], [3.023, 0.598, 0.551], [3.202, 6.875, 10.351], [7.242, 5.502, 3.512]], "Si": [[0.803, 10.093, 7.927], [10.366, 8.104, 6.676], [0.083, 5.055, 4.205], [4.618, 5.87, 6.997], [6.66, 10.409, 2.531], [10.746, 2.411, 2.599], [2.59, 10.135, 1.151], [3.026, 3.996, 8.689], [9.521, 6.975, 1.386], [2.351, 4.437, 5.835], [9.213, 0.193, 4.274], [4.137, 8.14, 10.625], [10.832, 9.358, 10.862], [7.09, 8.185, 0.294], [2.607, 1.271, 2.012], [1.83, 6.027, 10.394], [3.846, 10.304, 8.29], [6.778, 4.163, 7.82], [8.605, 4.275, 9.432], [5.168, 1.97, 9.146]]}}, "run_times": ["melt and quench on the learned potential PET-MAD-S 1.6 (with VASP's single points, to correct its pressure), 6 runs (97 to 102 atoms): 4,079 to 6,025 s each on 4 vCPUs (AMD EPYC, Intel Xeon).", "r²SCAN+rVV10 relaxation in VASP, 6 runs (97 to 102 atoms): 305 to 614 s each on 16 vCPUs (AMD EPYC, Intel Xeon).", "r²SCAN response to a field in VASP, 4 runs (97 to 102 atoms): 855 to 1,726 s each on 16 vCPUs (AMD EPYC, Intel Xeon).", "r²SCAN response to a field in VASP (again, by damped steps, as the Born charges had missed their sum rule), 3 runs (97 to 102 atoms): 949 to 1,409 s each on 16 vCPUs (AMD EPYC, Intel Xeon).", "r²SCAN+rVV10 force constants in VASP, 4 runs (97 to 102 atoms): 455 to 861 s each on 16 vCPUs (AMD EPYC).", "r²SCAN+rVV10 elastic constants in VASP, 6 runs (97 to 102 atoms): 693 to 1,044 s each on 16 vCPUs (AMD EPYC, Intel Xeon).", "HSE06 levels in VASP, 4 runs (97 to 102 atoms): 126 to 183 s each on 16 vCPUs (AMD EPYC, Intel Xeon).", "r²SCAN optical spectrum in VASP, 4 runs (97 to 102 atoms): 366 to 497 s each on 16 vCPUs (AMD EPYC, Intel Xeon)."]}